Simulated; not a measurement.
{"formula": "As2Se3", "space_group": "P2_1/c", "property": "lattice thermal conductivity", "of": {"temperature_K": 600}, "method": {"name": "the phonons' Boltzmann equation with three-phonon, four-phonon and isotope scattering, and wave-like tunnelling between branches, on forces from r²SCAN+rVV10", "program": "The DFT code, phono3py 4.13 and FourPhonon 1.3, with our own scripts for the force constants", "known_error": "In our test of r²SCAN+rVV10 near 300 K on 14 crystals of layers or chains, and none of molecules, it was typically a factor of 1.4 from the measured value, and mostly too high."}, "notes": ["The conductivity is a mean over directions, for the perfect lattice as it is at 0 K, whether or not that survives to this temperature.", "The force constants were fitted to the forces in 70 randomly displaced supercells, with Born charges found by perturbation theory with r²SCAN.", "Across weak bonds the value is the least sure: in three layered crystals, other random supercells moved it by 11 to 24%, and the ratio of the best direction to the worst by up to 37%.", "The strongest bonds set the cubic forces' share, which says little of a loosely held atom.", "The carriers' medians are weighted by the heat that each mode carries, and that of the free path needn't be the product of the other two. These medians follow whichever modes still carry the heat, so more scattering can raise them.", "The carriers' speed along a direction is only its part that way, and the figures that name no direction are of the mean.", "Branches are counted from the lowest at each wavevector.", "The phonons' mesh has 325 wavevectors, and a listed mode's share of the heat is that of all its equivalent wavevectors together. The modes nearest Γ also stand for the longer waves that the mesh misses, so their shares, and those of the lowest frequencies, depend on the mesh. The four-phonon rates are sampled at random, so the lifetime and share of a mode that is scattered mostly that way can be far off.", "Tunnelling between branches is in the conductivity, and is left out of the shares of the heat and of the medians. Tunnelling isn't calculated again for any figure in grains, with one isotope or without four-phonon scattering.", "The grains' walls are taken to scatter every phonon.", "Wavevectors q are in the reciprocal axes of the conventional cell.", "The remaining notes are on the crystal's structure and ground state.", "The gap in r²SCAN+rVV10 is typically 20 to 30% too narrow, by our tests."], "values": {"conductivity_W_per_m_K": 0.95, "conductivity_by_axis_W_per_m_K": {"a": 0.85, "b": 0.36, "c": 1.6}, "principal_conductivities_W_per_m_K": [0.36, 0.85, 1.6], "isotopically_pure_conductivity_W_per_m_K": 0.96, "conductivity_in_100_nm_grains_W_per_m_K": 0.84, "lattice_thermal_diffusivity_mm2_per_s": 0.61, "isochoric_heat_capacity_MJ_per_m3_K": 1.56, "heat_carriers": {"median_free_path_nm": 8.4, "median_speed_km_per_s": 1.5, "median_lifetime_ps": 5.2, "percent_of_heat_capacity_that_carries_half_the_heat": 2.2}, "heat_carriers_along_the_best_direction": {"median_speed_km_per_s": 1.3, "median_lifetime_ps": 5.1, "percent_of_heat_capacity_that_carries_half_the_heat": 1.5}, "heat_carriers_along_the_worst_direction": {"median_speed_km_per_s": 1.0, "median_lifetime_ps": 8.4, "percent_of_heat_capacity_that_carries_half_the_heat": 0.37}, "frequency_below_which_heat_is_carried_cm-1": {"50%": 36, "90%": 85}, "percent_of_heat_by_frequency_cm-1": {"0 to 20": 20, "20 to 40": 36, "40 to 60": 23, "60 to 80": 10, "80 to 100": 3, "100 to 120": 1, "120 to 140": 3, "over 140": 2}, "percent_of_heat_by_branch": {"1": 16, "2": 17, "3": 11, "4": 11, "5": 5, "6": 3, "7 to 60": 38}, "modes_that_carry_the_most_heat": [{"branch": 4, "at": "q = (0, 1/5, 1/5)", "equivalent_wavevectors": 4, "frequency_cm-1": 27, "speed_km_per_s": 3.2, "lifetime_ps": 14, "percent_of_heat": 2.7}, {"branch": 3, "at": "q = (1/13, 0, 0)", "equivalent_wavevectors": 2, "frequency_cm-1": 18, "speed_km_per_s": 3.4, "lifetime_ps": 18, "percent_of_heat": 2.3}, {"branch": 4, "at": "q = (1/13, 1/5, −1/5)", "equivalent_wavevectors": 4, "frequency_cm-1": 26, "speed_km_per_s": 3.2, "lifetime_ps": 8.6, "percent_of_heat": 1.7}, {"branch": 2, "at": "q = (1/13, 0, 0)", "equivalent_wavevectors": 2, "frequency_cm-1": 12, "speed_km_per_s": 2.3, "lifetime_ps": 25, "percent_of_heat": 1.4}, {"branch": 1, "at": "q = (0, 1/5, 1/5)", "equivalent_wavevectors": 4, "frequency_cm-1": 14, "speed_km_per_s": 1.9, "lifetime_ps": 16, "percent_of_heat": 1.2}, {"branch": 2, "at": "q = (0, 0, 1/5)", "equivalent_wavevectors": 2, "frequency_cm-1": 13, "speed_km_per_s": 2.3, "lifetime_ps": 24, "percent_of_heat": 1.2}, {"branch": 9, "at": "q = (0, 1/5, 2/5)", "equivalent_wavevectors": 4, "frequency_cm-1": 48, "speed_km_per_s": 3.0, "lifetime_ps": 7.5, "percent_of_heat": 1.0}, {"branch": 2, "at": "q = (0, 1/5, 1/5)", "equivalent_wavevectors": 4, "frequency_cm-1": 17, "speed_km_per_s": 1.8, "lifetime_ps": 15, "percent_of_heat": 1.0}], "heat_capacity_weighted_anharmonic_linewidth_percent_of_frequency": 3.1, "that_linewidth_without_four_phonon_scattering_percent": 1.8, "cubic_forces_at_classical_thermal_displacements_percent_of_harmonic": 24, "four_phonon_percent_of_heat_carrying_phonons_scattering": 16, "tunnelling_percent_of_conductivity": 13}, "structure": {"cell": {"a": 4.327, "b": 10.001, "c": 12.799, "beta": 109.23}, "sites": [["As", "4e", 0.1074, 0.1756, 0.4892], ["As", "4e", 0.374, 0.1972, 0.7646], ["Se", "4e", 0.1291, 0.6195, 0.5972], ["Se", "4e", 0.3164, 0.0914, 0.3468], ["Se", "4e", 0.4409, 0.7022, 0.3782]], "relaxed_in": "r²SCAN+rVV10", "starting_structure": "a measured one from the Crystallography Open Database"}, "ground_state": {"method": "r²SCAN+rVV10", "program": "dft", "energy_above_hull_meV_per_atom": 0, "magnetic_order": "none"}, "notes_on_the_results": {"notes": ["The direction of the lowest principal value lies along b.", "The conductivity would be 19% higher without four-phonon scattering, and 2% lower in the relaxation-time approximation.", "Our own correction for the longest sound waves, which phono3py's mesh samples poorly, gives 8% of the conductivity.", "A separate calculation of its harmonic spectrum, by frozen waves, found no imaginary mode at its own wavevectors."]}, "run_times": {"this_property": ["Drawing of randomly displaced supercells: 2 s on 4 vCPUs (AMD EPYC).", "r²SCAN+rVV10 single point, 74 runs: from 15 s (60 atoms, 4 k-points) to 51 s (100 atoms, 8 k-points) on 16 vCPUs (AMD EPYC), summing to 41 min.", "r²SCAN DFPT permittivity and Born charges with their ground state (20 atoms, 45 k-points, 140-point k-mesh for the density and further k-points of its own for the field's response): 11 s on one H100 GPU.", "phono3py and FourPhonon, phonon Boltzmann transport with three-phonon scattering and randomly sampled four-phonon processes, after a fit of force constants to given forces (20 atoms, 325 three-phonon q-points): 5.3 min on 16 vCPUs (Intel Xeon).", "Together these used 12 vCPU-hours and 11 s of an H100."]}}